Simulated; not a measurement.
{"formula": "Sr2FeSbO6", "space_group": "I4/m", "property": "Mössbauer parameters", "of": {"nucleus": "121Sb"}, "method": {"name": "r²SCAN", "program": "dft", "known_error": "In our tests its isomer shifts missed 16 measured ones by 0.5 mm/s on average, and its quadrupole couplings missed 83 measured ones of various elements, three of them Sb's, by 10% in the median."}, "notes": ["Those differ slightly, which adds to the error of any difference between the runs, and can by itself fail a check.", "The parameters are for atoms at rest. Velocities are for the γ ray of 37.13 keV. They are calculated without the U, on the structure and in the magnetic order that r²SCAN+U gave. The coupling is eQVzz, for the ground level's tabulated quadrupole moment Q of −543 mb (Stone, IAEA, INDC(NDS)-0833, 2021).", "The hyperfine field rests on the calculated magnetic order, leaves out its orbital and dipolar parts, and isn't given as a value. At Sb in Pd₂MnSb it was 15% too large (Phys. Rev. C 13, OSTI 7362589).", "The isomer shift is against InSb, from the density at the nucleus by a straight line that is fitted to the measured shifts of 16 sites. In our tests that line put InSb itself at +0.47 mm/s, and not at zero. How well it ranks similar crystals hasn't been tested.", "Spin–orbit coupling is left out, which can move the gradients at and beside Sb. In our tests it moved some heavy elements' by next to nothing, and Bi's in Bi₂Se₃ by over half.", "The gradients are those of the magnetic state, whose order, uneven filling of the orbitals or slight distortion can give a site a gradient or an asymmetry that the structure's symmetry forbids.", "The remaining notes are on the crystal's structure and ground state.", "In our tests on oxides, the gap in r²SCAN with a U missed measured ones by 0.5 eV on average, and was about as often too wide as too narrow.", "r²SCAN+U can choose the wrong magnetic order, or give one to a crystal that really has none."], "structure": {"cell": {"a": 5.582, "c": 8.003}, "sites": [["Sr", "4d", 0, 0.5, 0.25], ["Fe", "2a", 0, 0, 0], ["Sb", "2b", 0, 0, 0.5], ["O", "4e", 0, 0, 0.2524], ["O", "8h", 0.2152, 0.2891, 0]], "relaxed_in": "r²SCAN+U (U = 2.5 eV on Fe)", "starting_structure": "a calculated one from the Open Quantum Materials Database"}, "values": {"sites": {"Sb": {"isomer_shift_mm_per_s": 8.14, "quadrupole_coupling_mm_per_s": -0.36, "Vzz_1e21_V_per_m2": 0.82, "asymmetry": 0, "Vzz_axis": "along c (towards a neighbouring O)", "contact_hyperfine_field_T": null}}}, "ground_state": {"method": "r²SCAN+U", "program": "dft", "energy_above_hull_meV_per_atom": 0, "magnetic_order": "antiferromagnetic"}, "notes_on_the_results": {"notes": ["At Sb the calculation gives a contact hyperfine field of size 15.4 T.", "By Löwdin's projections, Sb's valence shell holds 0.92 s and 1.79 p electrons, of which the p orbital along the axis of Vzz holds 0.60 electrons, and the two across it 0.60 each on average. These counts move charge from anions to cations, so they compare only between sites with like neighbours, and to about 0.03 electron. In our tests an imbalance of under 0.2 electron followed the gradient poorly. In a few test crystals an s electron was worth about −19 mm/s of shift, and a p electron +1."]}, "run_times": {"this_property": ["r²SCAN single point (20 atoms, 36 k-points, spin-polarised): 8 s on 4 vCPUs (AMD EPYC).", "r²SCAN single point (20 atoms, 150 k-points, spin-polarised): 12 s on 16 vCPUs (Intel Xeon).", "r²SCAN single point with electric field gradients (20 atoms, 150 k-points, spin-polarised): 17 s on 16 vCPUs (AMD EPYC).", "r²SCAN single point (20 atoms, 150 k-points, spin-polarised): 21 s on 16 vCPUs (AMD EPYC).", "Together these used 14 vCPU-minutes."]}}